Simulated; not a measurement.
{"formula": "CdMnCr4S8", "space_group": "F-43m", "property": "magnetic ground state among collinear orders", "method": {"name": "r²SCAN", "program": "dft", "known_error": "On insulators without a U in our tests, it told rightly whether a magnet has a net moment or is an antiferromagnet in 124 of 135, missed measured ordered moments by 0.4 μB on average, and gave an order to 9 of 22 that really have none. Its competing phases and elements may have used any of our builds. Put on one zero, their energies agreed within 0.13 meV per atom in nine of ten, but about one magnetic run in fifty ended in another state."}, "notes": ["The moments are spins alone, and a site's is that within a sphere whose radius is about 0.4 of its atom's shortest bond.", "A label such as S1 counts that element's sites, in the structure's order."], "caution": "Some of these results are doubtful; see the notes after them.", "values": {"magnetic_order": "ferrimagnetic", "kind_of_order_is_decided_in_this_method": true, "net_moment_μB_per_formula_unit": 7.0, "magnetisation_T": 0.31, "site_moments_μB": {"Mn": -4.14, "Cr": 2.74, "S1": -0.07, "S2": -0.08}, "list_of_orders": [{"order": "the ground state's order (spins opposed in none of the Cr–Cr pairs at 3.61 Å and all of the Cr–Mn pairs at 4.23 Å)", "energy_meV_per_magnetic_atom": -0.9}, {"order": "parallel spins", "energy_meV_per_magnetic_atom": 0}, {"order": "spins opposed in 1/3 of the Cr–Cr pairs at 3.61 Å and 2/3 of the Cr–Mn pairs at 4.23 Å", "energy_meV_per_magnetic_atom": 6.3}]}, "structure": {"cell": {"a": 10.188}, "sites": [["Cd", "4a", 0, 0, 0], ["Mn", "4c", 0.25, 0.25, 0.25], ["Cr", "16e", 0.6245, 0.6245, 0.6245], ["S", "16e", 0.3863, 0.3863, 0.3863], ["S", "16e", 0.8597, 0.8597, 0.8597]], "relaxed_in": "r²SCAN", "starting_structure": "a calculated one from the Materials Project"}, "ground_state": {"method": "r²SCAN", "program": "dft", "energy_above_hull_meV_per_atom": 3}, "notes_on_the_results": {"notes": ["By their coarse meshes of k-points, the list's energies can be several meV off.", "Spins are parallel out to 3.62 Å, and opposed in all of the Cr–Mn pairs at 4.22 Å.", "This is the lowest state found from 11 collinear starts. The list's distances and energies, per Mn or Cr atom, are from rougher runs with fewer k-points, on the structure relaxed from parallel spins. With the two compared states relaxed and with the full k-points, this state lies 2.0 meV per Mn or Cr atom below parallel spins. The list leaves out further states, from +7.5 up.", "Without a U, the gap in r²SCAN of a compound with moments on an open d shell can be several times too narrow."]}}